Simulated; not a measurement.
{"formula": "Hf2TiPd9", "space_group": "P4/mmm", "property": "Bader charges", "method": {"name": "r²SCAN, with Bader's analysis of the density", "program": "our DFT code", "known_error": "In our tests on over 100 crystals, our DFT code's and VASP's mean charges of an element differed by 0.01 e in the median, and by about 0.3 e at most, in perchlorates, where our DFT code's match a calculation with all the electrons."}, "notes": ["Sites are numbered by element in the order of the structure's list, and are given only where an element's atoms differ by 0.05 e or more.", "A Bader charge is not an oxidation state: in a salt it's usually smaller, and in an alloy it also counts how the atoms share the space.", "Our own script averages the atoms' charges, and gives any maximum of the density on a bond between two like atoms of a non-metal or metalloid to those atoms.", "Electrons between the atoms, as in an electride, count as an atom's unless the density has a maximum there.", "The values leave out spin–orbit coupling."], "caution": "The crystal's structure or ground state is in some doubt; see the notes after the results.", "structure": {"cell": {"a": 3.954, "c": 11.85}, "sites": [["Hf", "2g", 0, 0, 0.3299], ["Ti", "1a", 0, 0, 0], ["Pd", "1c", 0.5, 0.5, 0], ["Pd", "2e", 0, 0.5, 0.5], ["Pd", "2h", 0.5, 0.5, 0.3317], ["Pd", "4i", 0, 0.5, 0.1627]], "relaxed_in": "r²SCAN", "starting_structure": "a calculated one from the Alexandria database"}, "values": {"mean_charges_e": {"Hf": 1.85, "Ti": 1.56, "Pd": -0.58}, "charges_of_unlike_sites_e": {"Pd1": -0.52, "Pd2": -0.6, "Pd3": -0.61, "Pd4": -0.58}, "mean_basin_volumes_Å3": {"Hf": 12.3, "Ti": 9.8, "Pd": 16.8}}, "ground_state": {"method": "r²SCAN", "program": "our DFT code", "energy_above_hull_meV_per_atom": 12, "magnetic_order": "ferromagnetic", "kind_of_order_is_decided_in_this_method": false}, "notes_on_the_results": {"notes": ["The remaining notes are on the crystal's structure and ground state.", "The magnetic order is undecided, since the lowest states are too close to rank with confidence. DFT often gives a metal weak moments that the real one lacks, so this one's may not be real."]}, "run_times": {"this_property": ["Our DFT code, r²SCAN single point with Bader charges (12 atoms, 648 k-points, spin-polarised): 27 s on 16 vCPUs (AMD EPYC)."]}}